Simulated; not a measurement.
{"formula": "IrCuAg", "space_group": "P4/nmm", "property": "electric field gradients and quadrupole couplings", "method": {"name": "r²SCAN", "program": "dft", "known_error": "These runs use's own PAW data, which differ from the ground state's."}, "notes": ["The gradients are for atoms at rest. Vzz is the tensor's principal value of largest size. A coupling is the size of eQVzz/h, for the isotope's tabulated quadrupole moment Q (Stone, IAEA, INDC(NDS)-0833, 2021).", "Spin–orbit coupling is left out, which can move the gradients at and beside Ir. In our tests it moved some heavy elements' by next to nothing, and Bi's in Bi₂Se₃ by over half."], "caution": "Some of these results are doubtful; see the notes after them.", "structure": {"origin_choice": 2, "cell": {"a": 2.748, "c": 11.389}, "sites": [["Ir", "2c", 0.25, 0.25, 0.0783], ["Cu", "2c", 0.25, 0.25, 0.7641], ["Ag", "2c", 0.25, 0.25, 0.4034]], "relaxed_in": "r²SCAN", "starting_structure": "a calculated one from the Alexandria database"}, "values": {"sites": {"Ir": {"Vzz_1e21_V_per_m2": -2.81, "asymmetry": 0.0, "Vzz_axis": "along c", "isotope": "191Ir", "quadrupole_coupling_size_MHz": 55.5, "highest_NQR_line_MHz": 27.8}, "Cu": {"Vzz_1e21_V_per_m2": 0.64, "asymmetry": 0.0, "isotope": "63Cu", "quadrupole_coupling_size_MHz": 3.38, "highest_NQR_line_MHz": 1.69}, "Ag": {"Vzz_1e21_V_per_m2": 1.4, "asymmetry": 0.0}}}, "ground_state": {"method": "r²SCAN", "program": "dft", "energy_above_hull_meV_per_atom": 77, "magnetic_order": "none"}, "notes_on_the_results": {"notes": ["By Löwdin's projections in the DFT code, Ir's d orbitals hold 7.96 electrons, and dxy + dx²−y² − (dxz + dyz)/2 − dz² is −0.13, with z along the axis of Vzz. These counts move charge from anions to cations, so they compare only between sites with like neighbours, and to about 0.03 electron. A positive imbalance makes Vzz more positive, but uneven p orbitals, which aren't counted, often outweigh it.", "The gradient at Ir is less sure than the known error says.", "At Cu and Ag, a coarser mesh of k-points may change the gradient by up to a quarter, or by 0.04 × 10²¹ V/m² where it is small."]}, "run_times": {"this_property": ["r²SCAN single point with electric field gradients (6 atoms, 4,410 k-points): 54 s on 4 vCPUs (Intel Xeon).", "r²SCAN single point with electric field gradients on a coarser k-mesh as a check (6 atoms, 2,048 k-points): 23 s on 4 vCPUs (Intel Xeon).", "r²SCAN single point (6 atoms, 972 k-points): 24 s on 4 vCPUs (Intel Xeon).", "Together these used 6.7 vCPU-minutes."]}}